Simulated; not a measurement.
{"formula": "Li4SnGeO6", "space_group": "C2", "property": "spin–orbit splittings at the band edges", "method": {"name": "r²SCAN with spin–orbit coupling", "program": "dft", "known_error": "In our tests on 11 semiconductors with no atom heavier than tellurium, r²SCAN's split-off energies were typically 5% under the measured ones (in Carrier and Wei, arXiv:cond-mat/0403409), while its gaps are usually too narrow, and its spin splittings have had only one test against measurement (Sakano et al., arXiv:1205.3005)."}, "notes": ["The bands, and so the gap, were made self-consistent with spin–orbit coupling, with no atom moved.", "Coordinates of k are in the reciprocal axes of the conventional cell.", "The remaining notes are on the crystal's structure and ground state.", "The gap in r²SCAN is typically 20 to 30% too narrow, by our tests."], "values": {"r²SCAN_gap_without_the_coupling_eV": 4.54, "r²SCAN_gap_with_the_coupling_eV": 4.54, "valence_top_at": "zone-boundary point k = (0, 1, 0)", "conduction_bottom_at": "Γ", "valence_spin_splitting_meV": 0, "valence_spin_splitting_coefficient_α_eV_Å": "under 0.05", "conduction_spin_splitting_meV": 0, "conduction_spin_splitting_coefficient_α_eV_Å": "under 0.05"}, "structure": {"cell": {"a": 5.123, "b": 8.912, "c": 5.112, "beta": 109.08}, "sites": [["Li", "2a", 0, 0, 0], ["Li", "2a", 0, 0.3119, 0], ["Li", "2a", 0, 0.6787, 0], ["Li", "2b", 0, 0.8334, 0.5], ["Sn", "2b", 0, 0.4992, 0.5], ["Ge", "2b", 0, 0.1655, 0.5], ["O", "4c", 0.2184, 0.3226, 0.73], ["O", "4c", 0.2326, 0.1606, 0.2743], ["O", "4c", 0.2366, 0.0174, 0.7284]], "relaxed_in": "r²SCAN", "starting_structure": "a calculated one from the Open Quantum Materials Database"}, "ground_state": {"method": "r²SCAN", "program": "dft", "energy_above_hull_meV_per_atom": 11, "magnetic_order": "none"}, "notes_on_the_results": {"notes": ["Without the coupling, neither edge is a threefold level that lies clear of the other bands, so no split-off energy is given.", "Spins at the valence edge: the band's two branches lie within 1 meV of each other. Near the zone-boundary point k = (0, 1, 0) they have no splitting that is linear in k, or one with a coefficient under 0.05 eV Å. The fit gives about 0.008, which is too small to be resolved here.", "Spins at the conduction edge: the band's two branches lie within 1 meV of each other. Near Γ they have no splitting that is linear in k, or one with a coefficient under 0.05 eV Å."]}, "run_times": {"this_property": ["r²SCAN+SOC single point with band energies (12 atoms, 100 k-points, with a search for the band edges over many further k-points): 10 s on 16 vCPUs (AMD EPYC)."]}}